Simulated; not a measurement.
{"formula": "MgRuSi", "space_group": "Fmmm", "property": "plasma frequency and Fermi velocity", "method": {"name": "r²SCAN", "program": "The DFT code and BoltzTraP2 26.3.1", "known_error": "In our tests on 28 metals, its plasma frequencies missed the measured ones by 13% in the median and were mostly too high, most of all in the magnets Fe and FeSn, at 1.7 and 2.6 times the measured."}, "notes": ["BoltzTraP2 interpolated the bands from 13932 irreducible k-points. The sums over the Fermi surface are at 300 K, without spin–orbit coupling. The plasma frequency is Drude's, unscreened. All electrons are taken to have one mean free path λ, which isn't calculated. Correlations that make electrons heavier are left out."], "caution": "Some of these results are doubtful; see the notes after them.", "structure": {"cell": {"a": 5.926, "b": 7.312, "c": 9.264}, "sites": [["Mg", "8f", 0.25, 0.25, 0.25], ["Ru", "8h", 0, 0.2121, 0], ["Si", "8g", 0.3018, 0, 0]], "relaxed_in": "r²SCAN", "starting_structure": "a calculated one from the Alexandria database"}, "values": {"plasma_frequency_eV": 1.49, "rms_fermi_velocity_1e5_m_per_s": 4.09, "resistivity_times_mean_free_path_1e-16_ohm_m2": 112, "lowest_plasma_frequency_eV": 0.97, "highest_plasma_frequency_eV": 2.07, "resistivity_times_mean_free_path_along_best_axis_1e-16_ohm_m2": 69.7, "resistivity_times_mean_free_path_along_worst_axis_1e-16_ohm_m2": 162}, "ground_state": {"method": "r²SCAN", "program": "dft", "energy_above_hull_meV_per_atom": 51, "magnetic_order": "none"}, "notes_on_the_results": {"notes": ["The plasma frequency is 2.07 eV along c, 1.20 along a and 0.97 along b, with a root mean square of 1.49. On their own k-mesh, these sums have 0.085 states per eV and atom at the Fermi level.", "The resistivity times λ is 69.7 × 10⁻¹⁶ Ω m² along c, 161 along b and 162 along a, with a harmonic mean of 112.", "In this method it has few carriers, whose number rests on a slight overlap of the bands, so these figures are only rough.", "The remaining notes are on the crystal's structure and ground state.", "The crystal lies 51 meV per atom above another structure of this formula, one from OQMD in space group Pnma."]}, "run_times": {"this_property": ["r²SCAN single point with band energies (6 atoms, 576 k-points, bands at 129 k-points): 20 s on 4 vCPUs (Intel Xeon).", "r²SCAN single point with band energies, 17 runs (6 atoms, 576 k-points): from 6 s (bands at 320 k-points) to 24 s (bands at 2,322 k-points) on 16 vCPUs (Intel Xeon), summing to 3.8 min.", "BoltzTraP2, band interpolation and Boltzmann transport, 4 runs (6 atoms, 3 bands): from 5 s (129 irreducible k-points) to 40 s (2,533 irreducible k-points) on 4 vCPUs (AMD EPYC), summing to 58 s.", "BoltzTraP2, band interpolation and Boltzmann transport, 2 runs (6 atoms, 3 bands): 2.8 min (6,647 irreducible k-points) and 14 min (13,932 irreducible k-points) on 32 vCPUs.", "Together these used 10 vCPU-hours."]}}